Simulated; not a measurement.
{"film": "amorphous In–Zn oxide (In:Zn = 1:2)", "defect": "one added H", "method": "Plane-wave PAW DFT in VASP 6.6.1, with the potentials In_d, Ga_d_GW, Zn, O and H, at 450 eV, in a periodic amorphous cell of about 72 metal atoms, made self-consistent at the one k-point (¼, ¼, ¼). Each run begins with a rough one in PBEsol, which in a charged cell gives a BRMIX warning, as it starts from neutral atoms. Every run is a single point at a structure that r²SCAN relaxed in our DFT code, in a cell that a learned potential had quenched. A defect's structure is a minimum from a search about one site. It needn't be the lowest there, nor its charge the stable one. The cell has one defect for about 100 O, and a uniform background cancels any charge. Its O are matched to the perfect film's by the least movement, which also names any vacant site, and a distance from the defect is from the nearest of that site and its H. r²SCAN and LAK are meta-GGAs, and HSE06 is a screened hybrid. A shift is a core electron's binding energy, as XPS sees it, less its element's mean in the perfect cell. An initial-state shift has no hole, and is that of the depth of r²SCAN's 1s level, for the metals too. A shift with the hole comes from the cost in total energy of taking an electron from one atom's O 1s, In 3d, Ga 2p or Zn 2p shell and out of the cell, while the valence electrons relax, without spin, and the atoms and the other core electrons are held. That cost less the 1s level's depth is set against its mean over eight O, or two atoms of that metal, drawn at random from the perfect cell, and the difference is added to the initial-state shift. A defect's cell is aligned with the perfect one on the levels of the half of the atoms that lie furthest from the defect. The atoms described are any hydroxyl's O, the nearest metal to any H on metal and, where electrons are trapped, the nearby metal or pair of metals whose spheres gain most s electrons in r²SCAN. Beside an H, those must also match the metals that hold the electrons in our DFT code. If that leaves no O or no metal, the most changed one is added, which is that within 4 Å whose 1s level the defect moves most, up or down. In, Ga and Zn count as bonded to O within 2.65, 2.35 and 2.5 Å, and to H within 2.45, 2.2 and 2.25, and H to O within 1.3.", "film's_making": "The film is modelled by 7 cubic, periodic and stoichiometric cells of 156 atoms, with no surface and no hydrogen of their own. A learned potential cooled each from a melt, at 10 K/ps from 1,900 to 700 K, at no pressure. 1 more of this film's cells was dropped for beginning to crystallise. r²SCAN relaxed the cells to zero pressure, though a cube keeps a shear stress of about 1 GPa, and aged them: it put a vacancy (neutral, and +2) or a proton at each O, or a hydride beside each metal atom, relaxed, undid that and relaxed again, and kept any form that was over 0.04 eV lower with no O–O or metal–metal bond. A wider search can still find lower ones. A sputtered or ALD film isn't made so, and its structure may differ.", "known_errors": "An initial-state shift can have the wrong sign beside a defect: in our first 450 or so defects, r²SCAN's hole added 0.4 to 1.0 eV at a hydroxyl, and took 0.3 to 1.0 eV from a metal with trapped electrons, 0.2 ± 0.1 from a hydride's metal and 0.1 ± 0.2 from an O beside a vacancy. Beside a charged defect that was alone, with no free carriers, the shifts would be roughly 0.2 eV higher for each positive charge and lower for each negative one, which can be 100% of them, and that isn't added. The few drawn atoms leave the zero of the shifts with a hole unsure by about 0.04 eV, or 8% of a shift of 0.5 eV. In five defects' cells, a cutoff of 600 eV or four k-points moved r²SCAN's shifts by at most 0.01 eV, or 2% of their mean size. Between gases, such shifts were within about 5% of those of PySCF with all electrons, though each metal had only two or three gases. No larger cell was tried, and no second code has repeated a film.", "lab_check": "Against hydroxyls' measured O 1s shifts in eight crystalline hydroxides and oxyhydroxides, r²SCAN's were 14% (0.16 eV) off on average, mostly too small, which passes our bar of 25%. LAK's and HSE06's were 12% off. In amorphous InGaZnO₄, ZnGa₂O₄ and ZnAl₂O₄, seven separations of O 1s from a metal's line, less the same in that metal's own oxide, were 92% (0.23 eV) off in r²SCAN, which misses that bar, though the sources themselves scatter by 0.1 to 0.3 eV. The shifts of metal–metal bonds in GaSe and InSe had the right sign and were 33% too small, but are too few for a test. No shift at a vacancy or a hydride was checked.", "series": "XPS shifts: added H atoms in amorphous In–Zn oxide (In:Zn = 1:2)", "cell": {"name": "cell 4, site 102", "atoms_with_no_defect": "In24 Zn48 O84", "side_Å": 12.48, "film's_density_g/cm³": 6.17}, "charge": "+1", "hydrogen_is": "a hydroxyl", "atoms_within_4_Å_of_the_defect_or_described_below,_by_their_numbers_in_this_cell,_xyz_in_Å": "H 156: 0.00 0.00 0.00; O 107: -0.05 0.78 0.58; O 135: 0.00 -2.15 0.29; Zn 31: 1.53 0.19 1.87; Zn 44: 0.50 2.45 -0.47; O 112: -0.15 -0.56 -2.55; In 23: -2.15 0.74 1.38; In 18: -1.41 -1.79 -1.41; O 123: -2.57 -1.00 0.17; O 133: 2.75 -0.46 0.58; Zn 53: -0.51 -1.92 2.21; O 155: 1.82 1.74 -1.75; In 5: 2.04 -2.40 -0.31; Zn 65: 1.87 -0.05 -2.57; Zn 54: -1.13 1.13 -2.87; O 87: -1.32 -0.39 2.99; O 103: -0.96 2.79 -1.80; Zn 28: 3.24 1.23 -0.50; O 102: 1.41 -1.58 2.92; O 83: 2.37 -1.87 -2.26; O 104: -3.46 1.59 -0.04; O 129: 1.52 1.58 3.16; O 131: 0.69 3.68 0.97; O 141: -2.86 0.19 -2.79", "atoms": [{"line": "O 1s of atom 107", "is": "a hydroxyl's O", "neighbours_(and_how_many_O_each_metal_has)": "Zn at 2.05 Å (4 O), Zn at 2.12 Å (4 O), In at 2.25 Å (6 O); H at 0.971 Å", "from_the_defect_Å": 0.97, "in_the_perfect_film": "Zn at 1.92 Å (4 O), Zn at 1.93 Å (4 O), In at 2.08 Å (6 O)", "moved_from_there_Å": 0.15, "initial-state_shift_in_r²SCAN_eV": 1.23, "of_which_the_change_from_the_perfect_film_eV": 1.75, "shift_with_the_hole_eV": {"r²SCAN": 2.06, "LAK": 2.24, "HSE06": 2.09}}, {"line": "Zn 2p of atom 31", "is": "the most changed metal within 4 Å", "neighbours": "O at 1.89, 1.90, 2.07 and 2.12 Å; nearest metal Zn at 2.89 Å", "from_the_defect_Å": 2.42, "in_the_perfect_film": "O at 1.90, 1.92, 1.99 and 2.15 Å; nearest metal Zn at 2.89 Å", "moved_from_there_Å": 0.26, "initial-state_shift_in_r²SCAN_eV": 0.49, "of_which_the_change_from_the_perfect_film_eV": 0.37, "shift_with_the_hole_eV": {"r²SCAN": 0.49, "LAK": 0.53, "HSE06": 0.52}}], "other_atoms_within_4_Å": {"columns": "the atom (and its neighbours), its distance from the defect in Å, its initial-state shift in r²SCAN, and the change in that from the perfect film, in eV", "rows": ["O 135 (In3Zn) 2.17 0.27 0.03", "Zn 44 (4 O) 2.54 0.12 0.35", "O 112 (InZn3) 2.61 0.15 0.05", "In 23 (6 O) 2.66 -0.03 0.28", "In 18 (5 O) 2.68 0.24 -0.03", "O 123 (In2Zn2) 2.77 0.02 0.08", "O 133 (In2Zn2) 2.85 -0.02 0.10", "Zn 53 (4 O) 2.97 0.19 -0.10", "O 155 (Zn4) 3.07 0.26 0.10", "In 5 (5 O) 3.16 0.00 -0.01", "Zn 65 (4 O) 3.18 0.02 0.05", "Zn 54 (4 O) 3.29 -0.10 0.08", "O 87 (In2Zn2) 3.29 -0.06 -0.14", "O 103 (InZn3) 3.46 0.53 0.11", "Zn 28 (4 O) 3.50 0.00 0.04", "O 102 (Zn5) 3.61 0.61 0.05", "O 83 (InZn2) 3.77 -0.58 0.00", "O 104 (InZn3) 3.80 0.06 0.11", "O 129 (InZn3) 3.85 0.31 0.02", "O 131 (InZn2) 3.87 -0.31 -0.11", "O 141 (InZn3) 4.00 -0.05 0.12"]}, "initial-state_shifts_in_r²SCAN_of_the_cell's_83_O_other_than_a_hydroxyl's": {"mean_change_from_the_perfect_film_of_the_13_within_4_Å_eV": 0.04, "greatest_eV": {"here": 0.61, "at_the_same_sites_in_the_perfect_film": 0.56}, "number_over_+0.8_eV": {"here": 0, "at_the_same_sites_in_the_perfect_film": 0}}, "rough_addition_to_the_shifts_beside_the_defect_if_it_were_alone,_with_no_background_or_free_carriers,_as_a_point_charge_in_the_film's_calculated_static_permittivity_eV": 0.19, "mean_seconds_for_one_hole_on_16_vCPUs,_with_the_last_two_starting_from_r²SCAN's_orbitals": {"the start in PBEsol": 204, "r²SCAN": 356, "LAK": 379, "HSE06": 1858}, "run_times": ["r²SCAN ground state, with core levels and field gradients, in VASP, 2 runs (156 to 157 atoms): 465 to 675 s each on 16 vCPUs (AMD EPYC, Intel Xeon).", "single points with a core hole in r²SCAN, then LAK, then HSE06, in VASP, 2 runs (157 atoms): 2,591 to 3,005 s each on 16 vCPUs (AMD EPYC).", "LAK ground state, with core levels and field gradients, in VASP (157 atoms): 843 s on 16 vCPUs (Intel Xeon).", "HSE06 ground state, with core levels and field gradients, in VASP (157 atoms): 2,382 s on 16 vCPUs (AMD EPYC)."]}